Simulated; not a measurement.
{"series": "Kinks in the B step (close-packed, with a triangular microfacet) on fcc Co(111)", "what_changes": "the kinks' spacing", "about": "These values are gathered from the members' own records, and the series may have further members that aren't given here. A pair of members is compared in the methods that have both. The methods disagree on it if two put it in opposite orders, each by more than any stated margin, and it's otherwise too close to tell if one is within that margin. Signs are counted likewise. A percentage is null where the mean size is within the margin. Agreement between methods doesn't show that they're right.", "quantities": [{"quantity": "the kink's energy, in meV", "methods_and_checks": ["Single points in VASP on PBEsol's structures, each stretched to the method's own bulk lattice, at 0 K and with no reconstruction. The slabs are about 12.5 Å thick, with 0.3 eV of smearing. The method missed our check against ten measured kink energies: r²SCAN+rVV10 was within about 35% on Cu, Ag and Ni, up to 53% high on Pt, and far off on Pb. It was far off on TiN too, in a comparison that isn't like for like. For cobalt, r²SCAN+rVV10 may be unreliable. Unlike PBEsol, RPBE and the LDA, it puts the fcc crystal below the hcp one in our runs, and its energies of steps on fcc Co(100) are 53 to 71% above PBEsol's."], "members": [{"member": "6.1 Å", "r²SCAN+rVV10": 148.0, "PBEsol": 257.0, "RPBE": 206.0, "LDA": 283.0}, {"member": "8.6 Å", "r²SCAN+rVV10": 156.0, "PBEsol": 257.0, "RPBE": 206.0, "LDA": 287.0}], "agreement": {"margin": 15.0, "all methods": {"on_each_member's_sign": {"agree": 2, "disagree": 0}, "on_each_pair's_order": {"agree": 0, "disagree": 0, "too_close_to_tell": 1}}, "PBEsol against r²SCAN+rVV10": {"on_each_member's_sign": {"agree": 2, "disagree": 0}, "on_each_pair's_order": {"agree": 0, "disagree": 0, "too_close_to_tell": 1}, "mean_difference": 105.0, "mean_absolute_difference_as_percent_of_the_mean_size": 69.1, "mean_absolute_difference_in_changes_between_members_as_percent_of_their_mean_size": null}, "RPBE against r²SCAN+rVV10": {"on_each_member's_sign": {"agree": 2, "disagree": 0}, "on_each_pair's_order": {"agree": 0, "disagree": 0, "too_close_to_tell": 1}, "mean_difference": 54.0, "mean_absolute_difference_as_percent_of_the_mean_size": 35.5, "mean_absolute_difference_in_changes_between_members_as_percent_of_their_mean_size": null}, "LDA against r²SCAN+rVV10": {"on_each_member's_sign": {"agree": 2, "disagree": 0}, "on_each_pair's_order": {"agree": 0, "disagree": 0, "too_close_to_tell": 1}, "mean_difference": 133.0, "mean_absolute_difference_as_percent_of_the_mean_size": 87.5, "mean_absolute_difference_in_changes_between_members_as_percent_of_their_mean_size": null}}}]}